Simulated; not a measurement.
{"series": "Core levels after adsorption of N2O on Ru(0001)", "what_changes": "how the surface is ended", "about": "These values are gathered from the members' own records, and the series may have further members that aren't given here. A pair of members is compared in the methods that have both. The methods disagree on it if two put it in opposite orders, each by more than any stated margin, and it's otherwise too close to tell if one is within that margin. Signs are counted likewise. A percentage is null where the mean size is within the margin. Agreement between methods doesn't show that they're right.", "quantities": [{"quantity": "O 1s binding energy from the Fermi level, in eV", "methods_and_checks": ["Plane-wave PAW DFT in VASP 6.6.1, as the difference of total energies with and without a core hole, corrected on a surface for the hole's periodic images. Each functional takes the same structure, which r²SCAN+rVV10 in our DFT code relaxed, mostly from a learned potential's proposal. Each element's binding energies are tied to one measured line, so the functionals' agreement on their size shows little, and it's their changes between members that test them. The runs have a frozen core, and on our test molecules r²SCAN's 2p shifts of Al, Si, P and S were on average 6 to 7% larger than all-electron PySCF's, by up to 0.6 eV, and some metals' were off by as large a share or more. A small shift whose initial- and final-state parts nearly cancel can be off by a larger one. A member with unlike atoms of an element gives the sort that its note names. Unless the quantity names an element, that atom can be of another element from one member to the next, as the one that binds comes first. Outside metals each face has its own zero, its vacuum level, so a change of binding energy between faces includes that of their potentials, and spectra wouldn't show it as it stands. Members can differ in their site and coverage, and their own records have the known errors."], "members": [{"member": "bare Ru(0001)", "note": "1s of O in N2O, bonded to N, and to Ru of the surface", "r²SCAN": 530.1, "RPBE": 530.21, "PBEsol": 530.38}, {"member": "Ru(0001), with a quarter layer of O in hcp hollows (2×2)", "note": "1s of O in N2O, bonded to N", "r²SCAN": 533.45, "RPBE": 533.36, "PBEsol": 533.38}], "agreement": {"margin": 0.1, "all methods": {"on_each_member's_sign": {"agree": 2, "disagree": 0}, "on_each_pair's_order": {"agree": 1, "disagree": 0}}, "RPBE against r²SCAN": {"on_each_member's_sign": {"agree": 2, "disagree": 0}, "on_each_pair's_order": {"agree": 1, "disagree": 0}, "mean_difference": 0.01, "mean_absolute_difference_as_percent_of_the_mean_size": 0.0, "mean_absolute_difference_in_changes_between_members_as_percent_of_their_mean_size": 6.0}, "PBEsol against r²SCAN": {"on_each_member's_sign": {"agree": 2, "disagree": 0}, "on_each_pair's_order": {"agree": 1, "disagree": 0}, "mean_difference": 0.105, "mean_absolute_difference_as_percent_of_the_mean_size": 0.0, "mean_absolute_difference_in_changes_between_members_as_percent_of_their_mean_size": 10.4}}}, {"quantity": "shift from free N2O's O bonded to N, in eV", "methods_and_checks": ["Plane-wave PAW DFT in VASP 6.6.1, as the difference of total energies with and without a core hole, corrected on a surface for the hole's periodic images. Each functional takes the same structure, which r²SCAN+rVV10 in our DFT code relaxed, mostly from a learned potential's proposal. Each element's binding energies are tied to one measured line, so the functionals' agreement on their size shows little, and it's their changes between members that test them. The runs have a frozen core, and on our test molecules r²SCAN's 2p shifts of Al, Si, P and S were on average 6 to 7% larger than all-electron PySCF's, by up to 0.6 eV, and some metals' were off by as large a share or more. A small shift whose initial- and final-state parts nearly cancel can be off by a larger one. A member with unlike atoms of an element gives the sort that its note names. Unless the quantity names an element, that atom can be of another element from one member to the next, as the one that binds comes first. Outside metals each face has its own zero, its vacuum level, so a change of binding energy between faces includes that of their potentials, and spectra wouldn't show it as it stands. Members can differ in their site and coverage, and their own records have the known errors."], "members": [{"member": "bare Ru(0001)", "note": "1s of O in N2O, bonded to N, and to Ru of the surface; counted from free N2O's O bonded to N", "r²SCAN": -6.66, "RPBE": -6.57, "PBEsol": -6.26}, {"member": "Ru(0001), with a quarter layer of O in hcp hollows (2×2)", "note": "1s of O in N2O, bonded to N; counted from free N2O's O bonded to N", "r²SCAN": -3.14, "RPBE": -3.26, "PBEsol": -3.13}], "agreement": {"margin": 0.1, "all methods": {"on_each_member's_sign": {"agree": 2, "disagree": 0}, "on_each_pair's_order": {"agree": 1, "disagree": 0}}, "RPBE against r²SCAN": {"on_each_member's_sign": {"agree": 2, "disagree": 0}, "on_each_pair's_order": {"agree": 1, "disagree": 0}, "mean_difference": -0.015, "mean_absolute_difference_as_percent_of_the_mean_size": 2.1, "mean_absolute_difference_in_changes_between_members_as_percent_of_their_mean_size": 6.0}, "PBEsol against r²SCAN": {"on_each_member's_sign": {"agree": 2, "disagree": 0}, "on_each_pair's_order": {"agree": 1, "disagree": 0}, "mean_difference": 0.205, "mean_absolute_difference_as_percent_of_the_mean_size": 4.2, "mean_absolute_difference_in_changes_between_members_as_percent_of_their_mean_size": 11.1}}}, {"quantity": "N 1s binding energy from the Fermi level, in eV", "methods_and_checks": ["Plane-wave PAW DFT in VASP 6.6.1, as the difference of total energies with and without a core hole, corrected on a surface for the hole's periodic images. Each functional takes the same structure, which r²SCAN+rVV10 in our DFT code relaxed, mostly from a learned potential's proposal. Each element's binding energies are tied to one measured line, so the functionals' agreement on their size shows little, and it's their changes between members that test them. The runs have a frozen core, and on our test molecules r²SCAN's 2p shifts of Al, Si, P and S were on average 6 to 7% larger than all-electron PySCF's, by up to 0.6 eV, and some metals' were off by as large a share or more. A small shift whose initial- and final-state parts nearly cancel can be off by a larger one. A member with unlike atoms of an element gives the sort that its note names. Unless the quantity names an element, that atom can be of another element from one member to the next, as the one that binds comes first. Outside metals each face has its own zero, its vacuum level, so a change of binding energy between faces includes that of their potentials, and spectra wouldn't show it as it stands. Members can differ in their site and coverage, and their own records have the known errors."], "members": [{"member": "bare Ru(0001)", "note": "1s of N in N2O, bonded to N, and to 3 Ru of the surface", "r²SCAN": 398.14, "RPBE": 398.21, "PBEsol": 398.43}, {"member": "Ru(0001), with a quarter layer of O in hcp hollows (2×2)", "note": "1s of N in N2O, bonded to N, and to Ru of the surface", "r²SCAN": 400.53, "RPBE": 400.32, "PBEsol": 400.47}], "agreement": {"margin": 0.1, "all methods": {"on_each_member's_sign": {"agree": 2, "disagree": 0}, "on_each_pair's_order": {"agree": 1, "disagree": 0}}, "RPBE against r²SCAN": {"on_each_member's_sign": {"agree": 2, "disagree": 0}, "on_each_pair's_order": {"agree": 1, "disagree": 0}, "mean_difference": -0.07, "mean_absolute_difference_as_percent_of_the_mean_size": 0.0, "mean_absolute_difference_in_changes_between_members_as_percent_of_their_mean_size": 11.7}, "PBEsol against r²SCAN": {"on_each_member's_sign": {"agree": 2, "disagree": 0}, "on_each_pair's_order": {"agree": 1, "disagree": 0}, "mean_difference": 0.115, "mean_absolute_difference_as_percent_of_the_mean_size": 0.0, "mean_absolute_difference_in_changes_between_members_as_percent_of_their_mean_size": 14.6}}}, {"quantity": "shift from free N2O's N bonded to N, in eV", "methods_and_checks": ["Plane-wave PAW DFT in VASP 6.6.1, as the difference of total energies with and without a core hole, corrected on a surface for the hole's periodic images. Each functional takes the same structure, which r²SCAN+rVV10 in our DFT code relaxed, mostly from a learned potential's proposal. Each element's binding energies are tied to one measured line, so the functionals' agreement on their size shows little, and it's their changes between members that test them. The runs have a frozen core, and on our test molecules r²SCAN's 2p shifts of Al, Si, P and S were on average 6 to 7% larger than all-electron PySCF's, by up to 0.6 eV, and some metals' were off by as large a share or more. A small shift whose initial- and final-state parts nearly cancel can be off by a larger one. A member with unlike atoms of an element gives the sort that its note names. Unless the quantity names an element, that atom can be of another element from one member to the next, as the one that binds comes first. Outside metals each face has its own zero, its vacuum level, so a change of binding energy between faces includes that of their potentials, and spectra wouldn't show it as it stands. Members can differ in their site and coverage, and their own records have the known errors."], "members": [{"member": "bare Ru(0001)", "note": "1s of N in N2O, bonded to N, and to 3 Ru of the surface; counted from free N2O's N bonded to N", "r²SCAN": -5.33, "RPBE": -5.19, "PBEsol": -4.87}, {"member": "Ru(0001), with a quarter layer of O in hcp hollows (2×2)", "note": "1s of N in N2O, bonded to N, and to Ru of the surface; counted from free N2O's N bonded to N", "r²SCAN": -2.78, "RPBE": -2.93, "PBEsol": -2.7}], "agreement": {"margin": 0.1, "all methods": {"on_each_member's_sign": {"agree": 2, "disagree": 0}, "on_each_pair's_order": {"agree": 1, "disagree": 0}}, "RPBE against r²SCAN": {"on_each_member's_sign": {"agree": 2, "disagree": 0}, "on_each_pair's_order": {"agree": 1, "disagree": 0}, "mean_difference": -0.005, "mean_absolute_difference_as_percent_of_the_mean_size": 3.6, "mean_absolute_difference_in_changes_between_members_as_percent_of_their_mean_size": 11.4}, "PBEsol against r²SCAN": {"on_each_member's_sign": {"agree": 2, "disagree": 0}, "on_each_pair's_order": {"agree": 1, "disagree": 0}, "mean_difference": 0.27, "mean_absolute_difference_as_percent_of_the_mean_size": 6.7, "mean_absolute_difference_in_changes_between_members_as_percent_of_their_mean_size": 14.9}}}, {"quantity": "shift from free N2O's N bonded to N and O, in eV", "methods_and_checks": ["Plane-wave PAW DFT in VASP 6.6.1, as the difference of total energies with and without a core hole, corrected on a surface for the hole's periodic images. Each functional takes the same structure, which r²SCAN+rVV10 in our DFT code relaxed, mostly from a learned potential's proposal. Each element's binding energies are tied to one measured line, so the functionals' agreement on their size shows little, and it's their changes between members that test them. The runs have a frozen core, and on our test molecules r²SCAN's 2p shifts of Al, Si, P and S were on average 6 to 7% larger than all-electron PySCF's, by up to 0.6 eV, and some metals' were off by as large a share or more. A small shift whose initial- and final-state parts nearly cancel can be off by a larger one. A member with unlike atoms of an element gives the sort that its note names. Unless the quantity names an element, that atom can be of another element from one member to the next, as the one that binds comes first. Outside metals each face has its own zero, its vacuum level, so a change of binding energy between faces includes that of their potentials, and spectra wouldn't show it as it stands. Members can differ in their site and coverage, and their own records have the known errors."], "members": [{"member": "bare Ru(0001)", "note": "1s of N in N2O, bonded to N and O, and to Ru of the surface; counted from free N2O's N bonded to N and O", "r²SCAN": -8.48, "RPBE": -8.21, "PBEsol": -7.93}, {"member": "Ru(0001), with a quarter layer of O in hcp hollows (2×2)", "note": "1s of N in N2O, bonded to N and O; counted from free N2O's N bonded to N and O", "r²SCAN": -4.54, "RPBE": -4.6, "PBEsol": -4.4}], "agreement": {"margin": 0.1, "all methods": {"on_each_member's_sign": {"agree": 2, "disagree": 0}, "on_each_pair's_order": {"agree": 1, "disagree": 0}}, "RPBE against r²SCAN": {"on_each_member's_sign": {"agree": 2, "disagree": 0}, "on_each_pair's_order": {"agree": 1, "disagree": 0}, "mean_difference": 0.105, "mean_absolute_difference_as_percent_of_the_mean_size": 2.5, "mean_absolute_difference_in_changes_between_members_as_percent_of_their_mean_size": 8.4}, "PBEsol against r²SCAN": {"on_each_member's_sign": {"agree": 2, "disagree": 0}, "on_each_pair's_order": {"agree": 1, "disagree": 0}, "mean_difference": 0.345, "mean_absolute_difference_as_percent_of_the_mean_size": 5.3, "mean_absolute_difference_in_changes_between_members_as_percent_of_their_mean_size": 10.4}}}, {"quantity": "shift from the substrate's own line, of a surface atom that the species has changed, in eV", "methods_and_checks": ["Plane-wave PAW DFT in VASP 6.6.1, as the difference of total energies with and without a core hole, corrected on a surface for the hole's periodic images. Each functional takes the same structure, which r²SCAN+rVV10 in our DFT code relaxed, mostly from a learned potential's proposal. Each element's binding energies are tied to one measured line, so the functionals' agreement on their size shows little, and it's their changes between members that test them. The runs have a frozen core, and on our test molecules r²SCAN's 2p shifts of Al, Si, P and S were on average 6 to 7% larger than all-electron PySCF's, by up to 0.6 eV, and some metals' were off by as large a share or more. A small shift whose initial- and final-state parts nearly cancel can be off by a larger one. A member with unlike atoms of an element gives the sort that its note names. Unless the quantity names an element, that atom can be of another element from one member to the next, as the one that binds comes first. Outside metals each face has its own zero, its vacuum level, so a change of binding energy between faces includes that of their potentials, and spectra wouldn't show it as it stands. Members can differ in their site and coverage, and their own records have the known errors."], "members": [{"member": "bare Ru(0001)", "note": "3d5/2 of surface Ru bonded to 9 Ru, and to N of the species", "r²SCAN": -0.17, "RPBE": -0.17, "PBEsol": -0.15}, {"member": "Ru(0001), with a quarter layer of O in hcp hollows (2×2)", "note": "3d5/2 of surface Ru bonded to 9 Ru, and to N of the species", "r²SCAN": -0.26, "RPBE": -0.23, "PBEsol": -0.21}], "agreement": {"margin": 0.1, "all methods": {"on_each_member's_sign": {"agree": 2, "disagree": 0}, "on_each_pair's_order": {"agree": 0, "disagree": 0, "too_close_to_tell": 1}}, "RPBE against r²SCAN": {"on_each_member's_sign": {"agree": 2, "disagree": 0}, "on_each_pair's_order": {"agree": 0, "disagree": 0, "too_close_to_tell": 1}, "mean_difference": 0.015, "mean_absolute_difference_as_percent_of_the_mean_size": 7.0, "mean_absolute_difference_in_changes_between_members_as_percent_of_their_mean_size": null}, "PBEsol against r²SCAN": {"on_each_member's_sign": {"agree": 2, "disagree": 0}, "on_each_pair's_order": {"agree": 0, "disagree": 0, "too_close_to_tell": 1}, "mean_difference": 0.035, "mean_absolute_difference_as_percent_of_the_mean_size": 16.3, "mean_absolute_difference_in_changes_between_members_as_percent_of_their_mean_size": null}}}]}